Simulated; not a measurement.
{"series": "Ions by the loss of X from Sn(NMe2)X, in the gas", "what_changes": "the ligand X", "about": "These values are gathered from the members' own records, and the series may have further members that aren't given here. A pair of members is compared in the methods that have both. The methods disagree on it if two put it in opposite orders, each by more than any stated margin, and it's otherwise too close to tell if one is within that margin. Signs are counted likewise. A percentage is null where the mean size is within the margin. Agreement between methods doesn't show that they're right.", "quantities": [{"quantity": "the threshold at 0 K of dissociative attachment, with the electron on what is lost, in eV", "methods_and_checks": ["A threshold is the least energy that an electron has to bring for the parts at rest, with no barrier or resonance calculated, and a negative one means that the step gives out energy. Single points in PySCF, in a triple-zeta basis with diffuse functions (quadruple zeta for CCSD(T)), on ωB97X-D3(BJ) structures, with a shared spin–orbit shift and, unless the value is vertical, zero-point energy. A member may never have been made. Each ion has the lowest form that any start reached. Other isomers weren't searched for, and may lie lower. Thresholds of attachment aren't checked against measurements."], "members": [{"member": "e⁻ + SnH(NMe2) → Sn(NMe2) + H⁻ (X = H)", "ωB97M-V": 1.96, "PBE0-D3(BJ)": 2.03, "r²SCAN-D4": 1.97, "B2GP-PLYP-D3(BJ)": 2.12, "CCSD(T)": 2.0}, {"member": "e⁻ + SnMe(NMe2) → Sn(NMe2) + CH3⁻ (X = Me)", "ωB97M-V": 2.41, "PBE0-D3(BJ)": 2.46, "r²SCAN-D4": 2.37, "B2GP-PLYP-D3(BJ)": 2.44, "CCSD(T)": 2.41}, {"member": "e⁻ + Sn(iPr)(NMe2) → Sn(NMe2) + iPr⁻ (X = iPr, isopropyl)", "ωB97M-V": 2.36, "PBE0-D3(BJ)": 2.36, "r²SCAN-D4": 2.23, "B2GP-PLYP-D3(BJ)": 2.41, "CCSD(T)": 2.37}, {"member": "e⁻ + Sn(tBu)(NMe2) → Sn(NMe2) + tBu⁻ (X = tBu, tert-butyl)", "ωB97M-V": 2.05, "PBE0-D3(BJ)": 2.01, "r²SCAN-D4": 1.86, "B2GP-PLYP-D3(BJ)": 2.08}, {"member": "e⁻ + SnCl(NMe2) → Sn(NMe2) + Cl⁻ (X = Cl)", "ωB97M-V": 0.55, "PBE0-D3(BJ)": 0.59, "r²SCAN-D4": 0.58, "B2GP-PLYP-D3(BJ)": 0.6, "CCSD(T)": 0.58}, {"member": "e⁻ + Sn(NMe2)2 → Sn(NMe2) + NMe2⁻ (X = NMe2, dimethylamido)", "ωB97M-V": 2.05, "PBE0-D3(BJ)": 2.01, "r²SCAN-D4": 1.94, "B2GP-PLYP-D3(BJ)": 2.11, "CCSD(T)": 2.11}], "agreement": {"margin": 0.05, "all methods": {"on_each_member's_sign": {"agree": 6, "disagree": 0}, "on_each_pair's_order": {"agree": 11, "disagree": 1, "too_close_to_tell": 3}}, "PBE0-D3(BJ) against ωB97M-V": {"on_each_member's_sign": {"agree": 6, "disagree": 0}, "on_each_pair's_order": {"agree": 11, "disagree": 0, "too_close_to_tell": 4}, "mean_difference": 0.0133, "mean_absolute_difference_as_percent_of_the_mean_size": 2.1, "mean_absolute_difference_in_changes_between_members_as_percent_of_their_mean_size": 8.2}, "r²SCAN-D4 against ωB97M-V": {"on_each_member's_sign": {"agree": 6, "disagree": 0}, "on_each_pair's_order": {"agree": 11, "disagree": 1, "too_close_to_tell": 3}, "mean_difference": -0.0717, "mean_absolute_difference_as_percent_of_the_mean_size": 4.5, "mean_absolute_difference_in_changes_between_members_as_percent_of_their_mean_size": 15.1}, "B2GP-PLYP-D3(BJ) against ωB97M-V": {"on_each_member's_sign": {"agree": 6, "disagree": 0}, "on_each_pair's_order": {"agree": 11, "disagree": 0, "too_close_to_tell": 4}, "mean_difference": 0.0633, "mean_absolute_difference_as_percent_of_the_mean_size": 3.3, "mean_absolute_difference_in_changes_between_members_as_percent_of_their_mean_size": 7.0}, "CCSD(T) against ωB97M-V": {"on_each_member's_sign": {"agree": 5, "disagree": 0}, "on_each_pair's_order": {"agree": 9, "disagree": 0, "too_close_to_tell": 1}, "mean_difference": 0.028, "mean_absolute_difference_as_percent_of_the_mean_size": 1.5, "mean_absolute_difference_in_changes_between_members_as_percent_of_their_mean_size": 3.6}}}, {"quantity": "the threshold at 0 K of dissociative ionisation, in eV", "methods_and_checks": ["A threshold is the least energy that an electron has to bring for the parts at rest, with no barrier or resonance calculated, and a negative one means that the step gives out energy. Single points in PySCF, in a triple-zeta basis with diffuse functions (quadruple zeta for CCSD(T)), on ωB97X-D3(BJ) structures, with a shared spin–orbit shift and, unless the value is vertical, zero-point energy. A member may never have been made. Each ion has the lowest form that any start reached. Other isomers weren't searched for, and may lie lower. The check that follows covers only the members that are marked as within it. On 16 measured thresholds of dissociative ionisation (of halomethanes, three hydrides and three carbonyls), ωB97M-V is off by a mean of 0.25 eV (2.1%), which passes the limit of 3% that was set beforehand, as do its trends."], "members": [{"member": "e⁻ + SnH(NMe2) → Sn(NMe2)⁺ + H + 2 e⁻ (X = H)", "ωB97M-V": 9.04, "PBE0-D3(BJ)": 8.96, "r²SCAN-D4": 9.05, "B2GP-PLYP-D3(BJ)": 8.87, "CCSD(T)": 9.03}, {"member": "e⁻ + SnMe(NMe2) → Sn(NMe2)⁺ + CH3 + 2 e⁻ (X = Me)", "ωB97M-V": 8.78, "PBE0-D3(BJ)": 8.73, "r²SCAN-D4": 8.65, "B2GP-PLYP-D3(BJ)": 8.63, "CCSD(T)": 8.76}, {"member": "e⁻ + Sn(iPr)(NMe2) → Sn(NMe2)⁺ + iPr + 2 e⁻ (X = iPr, isopropyl)", "ωB97M-V": 8.38, "PBE0-D3(BJ)": 8.3, "r²SCAN-D4": 8.22, "B2GP-PLYP-D3(BJ)": 8.31, "CCSD(T)": 8.45}, {"member": "e⁻ + Sn(tBu)(NMe2) → Sn(NMe2)⁺ + tBu + 2 e⁻ (X = tBu, tert-butyl)", "ωB97M-V": 8.23, "PBE0-D3(BJ)": 8.11, "r²SCAN-D4": 8.03, "B2GP-PLYP-D3(BJ)": 8.18}, {"member": "e⁻ + SnCl(NMe2) → Sn(NMe2)⁺ + Cl + 2 e⁻ (X = Cl)", "ωB97M-V": 10.46, "PBE0-D3(BJ)": 10.46, "r²SCAN-D4": 10.56, "B2GP-PLYP-D3(BJ)": 10.36, "CCSD(T)": 10.41}, {"member": "e⁻ + Sn(NMe2)2 → Sn(NMe2)⁺ + NMe2 + 2 e⁻ (X = NMe2, dimethylamido)", "ωB97M-V": 8.84, "PBE0-D3(BJ)": 8.76, "r²SCAN-D4": 8.75, "B2GP-PLYP-D3(BJ)": 8.82, "CCSD(T)": 8.93}], "agreement": {"margin": 0.05, "all methods": {"on_each_member's_sign": {"agree": 6, "disagree": 0}, "on_each_pair's_order": {"agree": 13, "disagree": 0, "too_close_to_tell": 2}}, "PBE0-D3(BJ) against ωB97M-V": {"on_each_member's_sign": {"agree": 6, "disagree": 0}, "on_each_pair's_order": {"agree": 14, "disagree": 0, "too_close_to_tell": 1}, "mean_difference": -0.0683, "mean_absolute_difference_as_percent_of_the_mean_size": 0.8, "mean_absolute_difference_in_changes_between_members_as_percent_of_their_mean_size": 5.2}, "r²SCAN-D4 against ωB97M-V": {"on_each_member's_sign": {"agree": 6, "disagree": 0}, "on_each_pair's_order": {"agree": 15, "disagree": 0}, "mean_difference": -0.0783, "mean_absolute_difference_as_percent_of_the_mean_size": 1.3, "mean_absolute_difference_in_changes_between_members_as_percent_of_their_mean_size": 15.5}, "B2GP-PLYP-D3(BJ) against ωB97M-V": {"on_each_member's_sign": {"agree": 6, "disagree": 0}, "on_each_pair's_order": {"agree": 14, "disagree": 0, "too_close_to_tell": 1}, "mean_difference": -0.0933, "mean_absolute_difference_as_percent_of_the_mean_size": 1.0, "mean_absolute_difference_in_changes_between_members_as_percent_of_their_mean_size": 8.2}, "CCSD(T) against ωB97M-V": {"on_each_member's_sign": {"agree": 5, "disagree": 0}, "on_each_pair's_order": {"agree": 10, "disagree": 0}, "mean_difference": 0.016, "mean_absolute_difference_as_percent_of_the_mean_size": 0.5, "mean_absolute_difference_in_changes_between_members_as_percent_of_their_mean_size": 8.4}}}, {"quantity": "the threshold at 0 K of dissociative attachment, with the electron on what remains, in eV", "methods_and_checks": ["A threshold is the least energy that an electron has to bring for the parts at rest, with no barrier or resonance calculated, and a negative one means that the step gives out energy. Single points in PySCF, in a triple-zeta basis with diffuse functions (quadruple zeta for CCSD(T)), on ωB97X-D3(BJ) structures, with a shared spin–orbit shift and, unless the value is vertical, zero-point energy. A member may never have been made. Each ion has the lowest form that any start reached. Other isomers weren't searched for, and may lie lower. Thresholds of attachment aren't checked against measurements."], "members": [{"member": "e⁻ + SnH(NMe2) → Sn(NMe2)⁻ + H (X = H)", "ωB97M-V": 2.1, "PBE0-D3(BJ)": 1.91, "r²SCAN-D4": 1.89, "B2GP-PLYP-D3(BJ)": 2.04, "CCSD(T)": 2.06}, {"member": "e⁻ + SnMe(NMe2) → Sn(NMe2)⁻ + CH3 (X = Me)", "ωB97M-V": 1.84, "PBE0-D3(BJ)": 1.68, "r²SCAN-D4": 1.48, "B2GP-PLYP-D3(BJ)": 1.81, "CCSD(T)": 1.79}, {"member": "e⁻ + Sn(iPr)(NMe2) → Sn(NMe2)⁻ + iPr (X = iPr, isopropyl)", "ωB97M-V": 1.44, "PBE0-D3(BJ)": 1.24, "r²SCAN-D4": 1.05, "B2GP-PLYP-D3(BJ)": 1.48, "CCSD(T)": 1.48}, {"member": "e⁻ + Sn(tBu)(NMe2) → Sn(NMe2)⁻ + tBu (X = tBu, tert-butyl)", "ωB97M-V": 1.28, "PBE0-D3(BJ)": 1.06, "r²SCAN-D4": 0.87, "B2GP-PLYP-D3(BJ)": 1.35}, {"member": "e⁻ + SnCl(NMe2) → Sn(NMe2)⁻ + Cl (X = Cl)", "ωB97M-V": 3.51, "PBE0-D3(BJ)": 3.4, "r²SCAN-D4": 3.39, "B2GP-PLYP-D3(BJ)": 3.53, "CCSD(T)": 3.44}, {"member": "e⁻ + Sn(NMe2)2 → Sn(NMe2)⁻ + NMe2 (X = NMe2, dimethylamido)", "ωB97M-V": 1.89, "PBE0-D3(BJ)": 1.7, "r²SCAN-D4": 1.58, "B2GP-PLYP-D3(BJ)": 1.99, "CCSD(T)": 1.96}], "agreement": {"margin": 0.05, "all methods": {"on_each_member's_sign": {"agree": 6, "disagree": 0}, "on_each_pair's_order": {"agree": 13, "disagree": 0, "too_close_to_tell": 2}}, "PBE0-D3(BJ) against ωB97M-V": {"on_each_member's_sign": {"agree": 6, "disagree": 0}, "on_each_pair's_order": {"agree": 14, "disagree": 0, "too_close_to_tell": 1}, "mean_difference": -0.178, "mean_absolute_difference_as_percent_of_the_mean_size": 8.9, "mean_absolute_difference_in_changes_between_members_as_percent_of_their_mean_size": 5.1}, "r²SCAN-D4 against ωB97M-V": {"on_each_member's_sign": {"agree": 6, "disagree": 0}, "on_each_pair's_order": {"agree": 14, "disagree": 0, "too_close_to_tell": 1}, "mean_difference": -0.3, "mean_absolute_difference_as_percent_of_the_mean_size": 14.9, "mean_absolute_difference_in_changes_between_members_as_percent_of_their_mean_size": 15.5}, "B2GP-PLYP-D3(BJ) against ωB97M-V": {"on_each_member's_sign": {"agree": 6, "disagree": 0}, "on_each_pair's_order": {"agree": 13, "disagree": 0, "too_close_to_tell": 2}, "mean_difference": 0.0233, "mean_absolute_difference_as_percent_of_the_mean_size": 2.7, "mean_absolute_difference_in_changes_between_members_as_percent_of_their_mean_size": 8.5}, "CCSD(T) against ωB97M-V": {"on_each_member's_sign": {"agree": 5, "disagree": 0}, "on_each_pair's_order": {"agree": 9, "disagree": 0, "too_close_to_tell": 1}, "mean_difference": -0.01, "mean_absolute_difference_as_percent_of_the_mean_size": 2.5, "mean_absolute_difference_in_changes_between_members_as_percent_of_their_mean_size": 8.4}}}]}